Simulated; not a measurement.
{"fragment": "Ti(cyclo[CCHCHCHCHCH])", "formula": "TiC6H5", "face": "Al₃Ti(110)", "about": "Part of a network of reactions for the thermal atomic layer deposition of Al3Ti on itself. The slab was cut from the crystal at rev-vdW-DF2's lattice (a = 3.833, c = 8.610 Å), and is 8.1 Å thick, with its lowest 57% of atoms held and Al outermost. In rev-vdW-DF2 it had the lowest surface energy of 23 endings of 9 low-index faces that aren't polar, each in its smallest cell, at chemical potentials midway between those of the film's equilibria with its two neighbouring solids. In rev-vdW-DF2's tests of this slab with Cl, CO and an adatom, a finer k-mesh than the energies' moved an energy of adsorption by up to 0.03 eV (1.9%), a wider cell (where the site was the same) by 0.007 eV (0.5%), and more held layers by 0.07 eV (4.5%), where the percentages are of those energies' mean size.", "method": "Plane-wave PAW DFT. rev-vdW-DF2 made the structures and vibrations, from starts that learned potentials proposed, and r²SCAN+rVV10, optB88-vdW and RPBE are single points on those structures. optB88-vdW is close kin to rev-vdW-DF2, so their agreement shows little, and RPBE has no dispersion, so it binds large fragments too weakly. A star marks what is adsorbed. Each fragment is alone in its cell on a clean face, where a film that grows is crowded and rough. Energies are electronic, with no zero-point energy unless they say so. The slab is Al66Ti18, with its lowest 48 atoms held, in a cell of 1.40 nm² by 25 Å, with a dipole correction. Its k-mesh is 2×2 shifted for structures and 3×3 shifted for energies, which are extrapolated from a Gaussian smearing of 0.2 eV. Each energy had a search for lower electronic states. rev-vdW-DF2's also tested for a magnet, and the other methods have spin only where it found one. Free molecules and solids were relaxed in rev-vdW-DF2 too, in cells and meshes of their own, and each method has one cutoff for them and the slab. Atoms count as bonded within 1.22 times the sum of their covalent radii plus 0.1 Å, and hollows of different stacking aren't told apart. Wavenumbers are with the slab held still, so by the reduced mass the stretch of a bond to one of its atoms is too low, by up to about half where that atom is much the lighter.", "search": "The learned potential PET-MAD relaxed 112 starts, which were made by docking it at random sites. It then tried 96 changes to the lowest. Another learned potential relaxed 144 more starts. DFT relaxed 4 of the proposed structures.", "known_errors": ["Against 9 binding energies of H, O and small molecules on Ru, Rh and Ir, derived from measurements, the mean absolute error was 0.33 eV (29% of the mean size) in rev-vdW-DF2, 0.49 (43%) in r²SCAN+rVV10, 0.33 (29%) in optB88-vdW and 0.29 (25%) in RPBE. In rev-vdW-DF2, all of them were too strong. RPBE's error is mostly that of NH₃ and two alkanes, which it binds too weakly or not at all. In rev-vdW-DF2, 7 differences between them of over 0.2 eV (0.61 on average) were 25% off, and 100% had the right sign. So rev-vdW-DF2 missed our pass mark (0.2 eV and 25%, with differences under 50% off and 85% right in sign). Trends between faces are barely tested. No measured case had a halogen, a precursor or a large ligand, or was on Mo or a compound.", "In all 26 whole reactions that were checked against tabulated enthalpies (of metal halides, carbonyls and RuO₄), all four methods put the way from the gaseous precursor to the film too far uphill, by a mean 1.6 to 1.9 eV a molecule (47% to 57% of the mean size). Their spread doesn't show this error, and how it's shared among the steps is unknown.", "A random 75 early fragments were searched again, about three times as hard and from another seed. In rev-vdW-DF2 that found a state over 0.1 eV lower (3% of a mean formation energy) in 6 of them, by at most 0.8 eV. The larger ones among them had had about 50 to 65 starts on PET-MAD, where later ones have 112."], "first_starts_that_became_something_else_on_PET-MAD": {"TiH(cyclo[CCCHCHCHCH])*": 3, "TiH(cyclo[CCHCHCCHCH])*": 1}, "formation_energy_eV": {"reaction": "Ti(solid) + 6 CH4(g) → Ti(cyclo[CCHCHCHCHCH])* + 9.5 H2(g)", "rev-vdW-DF2": 5.69, "r²SCAN+rVV10": 6.36, "optB88-vdW": 5.62, "RPBE": 7.19, "range": "1.57 eV, 25% of their mean size (0.74 eV without RPBE)", "signs": "agree"}, "in_rev-vdW-DF2": {"bonded": "Ti to 4 Al and 1 Ti; C to 1 Al", "bonds_to_the_slab_Å": {"Ti1–Ti(s)": [2.61], "Ti1–Al(s)": [2.73, 2.78, 2.81, 2.97], "C2–Al(s)": [2.01]}, "own_bonds_Å": {"Ti1–C2": 2.24, "Ti1–C3": 2.37, "C2–C3": 1.43, "Ti1–C5": 2.37, "C3–C5": 1.41, "Ti1–C7": 2.34, "C5–C7": 1.43, "Ti1–C9": 2.4, "C7–C9": 1.41, "Ti1–C11": 2.31, "C2–C11": 1.46, "C9–C11": 1.41}, "bader_charge_e": -0.29, "bader_charges_e": {"Ti1": 0.96, "C2": -0.75, "C3": -0.11, "C5": -0.14, "C7": -0.15, "C9": -0.1, "C11": -0.2}, "work_function_eV": {"clean": 4.3, "with_it": 3.95}, "d_band_centre_of_the_bonded_atoms_when_clean_eV": 1.23, "moment_of_the_cell_μB": 0.78, "largest_move_of_a_slab_atom_Å": 0.29, "poses_and_their_eV_above_it_on_the_structures_mesh": [["Ti to 4 Al and 1 Ti; C to 1 Al", 0.0], ["Ti to 5 Al; C to 1 Al", 0.06], ["Ti to 4 Al and 1 Ti; C to 1 Al (×2)", 0.26]], "structure_Å": "Ti1 0.00 0.00 1.18; C2 -1.24 -1.61 2.11; C3 -1.90 -0.42 2.52; H4 -2.94 -0.25 2.22; C5 -1.21 0.65 3.12; H6 -1.71 1.59 3.35; C7 0.17 0.48 3.47; H8 0.72 1.30 3.93; C9 0.77 -0.79 3.31; H10 1.81 -0.94 3.64; C11 0.11 -1.81 2.61; H12 0.58 -2.80 2.52; Ti(s) -0.22 -0.07 -1.42; Al(s) -1.65 -2.30 0.27; Al(s) 1.18 2.22 0.12; Al(s) 1.17 -2.21 -0.02; Al(s) -1.53 2.09 0.08"}, "doubts": ["Some of these results are doubtful; see the notes after them."], "notes_on_the_results": {"doubts": ["It has a moment in r²SCAN+rVV10 that differs from rev-vdW-DF2's by over 2 μB, so that energy may include the slab's own magnetism."]}, "run_times": ["a search for a fragment's poses with the learned potential PET-MAD (96 atoms): 916 s on 16 vCPUs (AMD EPYC).", "relaxations with a learned potential, and not DFT (96 atoms): 31 s on one shared H100.", "rev-vdW-DF2 relaxation of a slab, 5 runs (84 to 96 atoms): 22 to 452 s each on 16 vCPUs (AMD EPYC, Intel Xeon).", "rev-vdW-DF2 single point on a slab, with a search for lower electronic states, 4 runs (84 to 96 atoms): 16 to 894 s each on 16 vCPUs (AMD EPYC, Intel Xeon).", "r²SCAN+rVV10 single point on a slab, with a search for lower electronic states, 2 runs (84 to 96 atoms): 87 to 788 s each on 16 vCPUs (AMD EPYC).", "optB88-vdW single point on a slab, with a search for lower electronic states, 2 runs (84 to 96 atoms): 23 to 295 s each on 16 vCPUs (AMD EPYC).", "RPBE single point on a slab, with a search for lower electronic states, 2 runs (84 to 96 atoms): 21 to 147 s each on 16 vCPUs (AMD EPYC).", "rev-vdW-DF2 force constants of an adsorbate by finite differences in the DFT code, 2 runs (96 atoms): 537 to 1,605 s each on 16 vCPUs (AMD EPYC, Intel Xeon)."]}